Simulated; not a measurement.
{"formula": "Y2H2TeSe", "space_group": "P-3m1", "property": "relaxed structure and formation energy", "method": {"name": "r²SCAN", "program": "dft", "known_error": "On compounds other than oxides and halides in our tests, it missed measured formation enthalpies by 0.06 eV per atom and volumes by 1.6% on average. Its competing phases and elements may have used any of our builds. Put on one zero, their energies agreed within 0.13 meV per atom in nine of ten, but about one magnetic run in fifty ended in another state."}, "notes": ["A learned potential took the relaxation's first steps, and DFT finished it. No distortion of lower symmetry was looked for, except any that an order of spins or orbitals brings, so the crystal may be unstable against one.", "The values with spin–orbit coupling rest on a further run, with no atom moved. All the others leave it out.", "The hull is built from a list of measured and predicted phases of these elements, in the same method. Most of those were relaxed by a learned potential and then loosely by DFT, which in a few left the potential's cell as it was.", "In our tests the cohesive energies of 22 transition metals missed by 0.4 eV per atom on average, and a compound carries its elements' errors in proportion.", "The formation energy leaves out zero-point energy, which matters with so much hydrogen.", "Our list of phases has no other structure of this formula, so none was compared.", "The gap in r²SCAN is typically 20 to 30% too narrow, by our tests.", "With spin–orbit coupling a gap in r²SCAN is usually too narrow, so it needn't be nearer the real one than the gap without."], "values": {"formation_energy_eV_per_atom": -1.461, "energy_above_hull_meV_per_atom": 39, "cohesive_energy_eV_per_atom": 4.41, "band_gap_eV": 2.08, "gap_is_direct": true, "least_direct_gap_eV": 2.08, "density_g_per_cm3": 5.88, "volume_Å3_per_atom": 18.2, "magnetic_order": "none", "formation_energy_with_spin_orbit_eV_per_atom": -1.458, "band_gap_with_spin_orbit_eV": 1.82, "least_direct_gap_with_spin_orbit_eV": 1.82, "dimensions_of_bonding": 3, "is_polar": false, "nearest_neighbours_Å": {"Y–H": 2.26, "Y–Se": 2.97, "H–Te": 3.1}, "neighbours": {"Y": "3 H at 2.26 Å, 3 Se at 2.97 Å and 3 Te at 3.14 Å", "H": "3 Y at 2.26 Å", "Te": "6 H at 3.10 Å and 6 Y at 3.14 Å", "Se": "6 Y at 2.97 Å"}, "shortest_distances_of_other_pairs_Å": {"Y–Y": 3.92}, "lowest_mixture_of_other_formulas": [{"formula": "YHSe", "space_group": "P-6m2", "share_of_atoms": 0.5, "formation_energy_eV_per_atom": -1.661, "structure_is_from": "the Materials Project"}, {"formula": "YHTe", "space_group": "P-6m2", "share_of_atoms": 0.5, "formation_energy_eV_per_atom": -1.339, "structure_is_by_analogy": true}], "energy_above_that_mixture_meV_per_atom": 39}, "structure": {"cell": {"a": 3.919, "c": 8.211}, "sites": [["Y", "2d", "1/3", "2/3", 0.265], ["H", "2d", "1/3", "2/3", 0.7414], ["Te", "1a", 0, 0, 0], ["Se", "1b", 0, 0, 0.5]], "relaxed_in": "r²SCAN", "before_relaxation": {"source": "a calculated one from the Alexandria database", "space_group": "P-3m1", "cell": {"a": 3.918, "c": 8.217}, "sites": [["Y", "2d", "1/3", "2/3", 0.2649], ["H", "2d", "1/3", "2/3", 0.7429], ["Te", "1a", 0, 0, 0], ["Se", "1b", 0, 0, 0.5]]}}, "notes_on_the_results": {"notes": ["Through its 3 H, 3 Te and 3 Se, Y shares faces with 6 Y, edges with 6 Y, and corners with 6 Y.", "The formation energy is relative to hcp Y (ferromagnetic in r²SCAN, unlike the real metal; the moments lower that metal by about 40 meV per Y atom), H₂ molecules, trigonal Te and trigonal Se.", "No moments survive from a start with parallel spins.", "The band gap is direct, at Γ."]}, "run_times": {"relaxation_and_ground_state": ["The learned potential PET-MAD, first guess at the structure, which DFT may not use (6 atoms): 10 s on 4 vCPUs (AMD EPYC).", "r²SCAN single point, 3 runs (6 atoms): from 6 s (75 k-points) to 10 s (450 k-points) on 4 vCPUs (Intel Xeon), summing to 24 s.", "r²SCAN relaxation (6 atoms, 108 k-points, 5 steps): 10 s on 4 vCPUs (Intel Xeon).", "r²SCAN single point with band energies, 2 runs (6 atoms, 108 k-points): 7 s (bands at 10 k-points) and 13 s (bands at 77 k-points) on 4 vCPUs (Intel Xeon).", "r²SCAN+SOC single point with band energies (6 atoms, 75 k-points, bands at 9 k-points): 10 s on 4 vCPUs (Intel Xeon).", "r²SCAN+SOC single point with band energies (6 atoms, 75 k-points, with a search for the band edges over many further k-points): 4 s on 16 vCPUs (Intel Xeon).", "Together these used 6.0 vCPU-minutes."]}}